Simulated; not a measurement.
{"formula": "BaPdZnSi2", "space_group": "I-4m2", "property": "relaxed structure and formation energy", "method": {"name": "r²SCAN", "program": "dft", "known_error": "On alloys and other crystals with few anions or none in our tests, it missed measured formation enthalpies by 0.05 eV per atom and volumes by 1.5% on average. Its competing phases and elements may have used any of our builds. Put on one zero, their energies agreed within 0.13 meV per atom in nine of ten, but about one magnetic run in fifty ended in another state."}, "notes": ["A learned potential took the relaxation's first steps, and DFT finished it. No distortion of lower symmetry was looked for, except any that an order of spins or orbitals brings, so the crystal may be unstable against one.", "The hull is built from a list of measured and predicted phases of these elements, in the same method. Most of those were relaxed by a learned potential and then loosely by DFT, which in a few left the potential's cell as it was.", "In our tests the cohesive energies of 22 transition metals missed by 0.4 eV per atom on average, and a compound carries its elements' errors in proportion.", "The states at the Fermi level are averaged over about 0.1 eV.", "Our list of phases has no other structure of this formula, so none was compared."], "values": {"formation_energy_eV_per_atom": -0.494, "energy_above_hull_meV_per_atom": 68, "cohesive_energy_eV_per_atom": 3.88, "band_gap_eV": 0.0, "states_at_fermi_level_per_eV_per_atom": 0.38, "unenhanced_sommerfeld_coefficient_mJ_per_K2_per_mol_of_atoms": 0.88, "density_g_per_cm3": 6.06, "volume_Å3_per_atom": 20.01, "magnetic_order": "none", "dimensions_of_bonding": 3, "is_polar": false, "nearest_neighbours_Å": {"Si–Si": 2.54, "Pd–Si": 2.56, "Zn–Si": 2.56, "Ba–Si": 3.36}, "neighbours": {"Ba": "8 Si at 3.36 Å, 4 Pd at 3.39 Å and 4 Zn at 3.39 Å [2 more Si at 3.90 Å]", "Pd": "4 Si at 2.56 Å, 4 Zn at 3.11 Å and 4 Ba at 3.39 Å", "Zn": "4 Si at 2.56 Å, 4 Pd at 3.11 Å and 4 Ba at 3.39 Å", "Si": "1 Si at 2.54 Å, 2 Pd at 2.56 Å, 2 Zn at 2.56 Å and 4 Ba at 3.36 Å [1 more Ba at 3.90 Å]"}, "lowest_mixture_of_other_formulas": [{"formula": "BaPd2Si2", "space_group": "C2/c", "share_of_atoms": 0.5, "formation_energy_eV_per_atom": -0.771, "structure_is_by_analogy": true}, {"formula": "BaZn2Si2", "space_group": "I4/mmm", "share_of_atoms": 0.5, "formation_energy_eV_per_atom": -0.352, "structure_is_from": "the Materials Project"}], "energy_above_that_mixture_meV_per_atom": 68}, "structure": {"cell": {"a": 4.4, "c": 10.336}, "sites": [["Ba", "2a", 0, 0, 0], ["Pd", "2c", 0, 0.5, 0.25], ["Zn", "2d", 0, 0.5, 0.75], ["Si", "4e", 0, 0, 0.3773]], "relaxed_in": "r²SCAN", "before_relaxation": {"source": "a guess, made by putting other elements into a known structure and scaling its cell", "space_group": "I-4m2", "cell": {"a": 4.314, "c": 10.766}, "sites": [["Ba", "2a", 0, 0, 0], ["Pd", "2c", 0, 0.5, 0.25], ["Zn", "2d", 0, 0.5, 0.75], ["Si", "4e", 0, 0, 0.3865]]}}, "notes_on_the_results": {"notes": ["The formation energy is relative to bcc Ba, fcc Pd (ferromagnetic in r²SCAN, unlike the real metal; the moments lower that metal by about 10 meV per Pd atom), hcp Zn and diamond Si.", "No lower state came from starting with parallel or opposed spins."]}, "run_times": {"relaxation_and_ground_state": ["The learned potential PET-MAD, first guess at the structure, which DFT may not use (5 atoms): 8 s on 4 vCPUs (AMD EPYC).", "r²SCAN single point, 11 runs: from 5 s (5 atoms, 400 k-points, spin-polarised, light settings) to 24 s (10 atoms, 216 k-points, spin-polarised, light settings) on 4 vCPUs (AMD EPYC), summing to 1.8 min.", "r²SCAN single point (10 atoms, 256 k-points, spin-polarised, light settings): 15 s on 16 vCPUs (AMD EPYC).", "r²SCAN relaxation, 2 runs (5 atoms): 8 s (400 k-points, 5 steps) and 12 s (864 k-points, 4 steps) on 4 vCPUs (AMD EPYC).", "r²SCAN single point with band energies (5 atoms, 512 k-points, bands at 199 k-points): 21 s on 4 vCPUs (AMD EPYC).", "Together these used 14 vCPU-minutes."]}}